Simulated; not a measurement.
{"material": "Ni(001) on La₂O₃(0001) (A-type sesquioxide structure)", "family": "metal films on oxides and halides", "design": {"metal": "Ni(001)", "substrate": "La2O3(0001)"}, "interface": "Ni(001) on La₂O₃(0001) (A-type sesquioxide structure)", "metal_structure": "fcc", "model": "A clean film on a clean face, at 0 K. It is strained to a common cell with at least six of its atoms to a layer, and never to a smaller one or a multiple of that, even where the two lattices match, so it usually meets the face at many different sites. The work of adhesion is the work to part them, or twice the metal's surface energy if that is less. The contact angle follows from it by the Young–Dupré equation.", "method": "r²SCAN+rVV10 with PAW at 450 eV, in the DFT code. The learned potential PET-MAD searched for the face's reconstruction and the film's placing, and DFT relaxed the lowest that it found, with the ceramic's lower half held and the film's outer layers rigid. There is no dipole correction. Each material's crystal and surface energy, and an insulator's band edges, were calculated once beforehand, and aren't among this design's timed runs.", "check_against_measurements": {"summary": "The work of adhesion was compared with published wetting, mostly read at second hand (Harding 1970, Ogino 1973, Li 1992, Gladkikh 2015, and others). Nearly all is of liquid drops, whose works were divided by 0.78, the median ratio of the liquids' measured tensions to the calculated surface energies. On 46 pairs, changes were 0.73 J/m² off, against 0.84 for predicting none, but changes of substrate alone were no better than predicting none, and Fe, Co and Ni on silica came out about 1 J/m² too low. So the least change is supported only for a change of metal. A single contact angle, fitted to all pairs, does better, at 0.60. Pairs that reacted in the laboratory were left out, though some are allowed here, such as Ti on MgO. The angle was not scored, and the height and the barrier are unchecked. Three pairs that were found later, on Y₂O₃ and BaTiO₃, were missed by 0.4 to 0.6 J/m², and leave those figures nearly as they are. Only 16 of the listed crystals were compared, so the rest are unchecked, as are films of Sb, Bi and compounds.", "properties": {"work of adhesion": {"bar": "missed, with an error in a change of 0.73 J/m² where at most 0.45 was allowed, and 73% of signs right where 80% were needed", "least_change_taken_as_resolved": "0.8 J/m²"}}, "failed": {"a work of adhesion's change between two substrates": "an error in a change of 0.68 J/m², against a bar of 0.45 and 0.60 for predicting no change"}}, "warnings": ["The pair was screened for reactions by a potential with no spin, which can miss this metal's."], "work_of_adhesion_J_per_m2": 1.52, "work_to_part_J_per_m2": 1.52, "work_to_part_before_sides_relax_J_per_m2": 1.95, "work_to_part_by_PET_MAD_J_per_m2": 1.23, "given_back_as_sides_relax_J_per_m2": {"film": 0.2, "ceramic": 0.23}, "contact_angle_degrees": 119, "metal_surface_energy_J_per_m2": 2.91, "ceramic_surface_energy_mean_of_both_faces_J_per_m2": 0.98, "first_layer_above_highest_ceramic_atom_angstrom": 1.7, "first_layer_to_nearest_ceramic_atom": {"Ni–O": {"least_angstrom": 2.0, "mean_angstrom": 2.36, "film_atoms": 16, "film_atoms_near_the_least": 11, "near_means_within_angstrom": 0.35}, "Ni–La": {"least_angstrom": 2.72, "mean_angstrom": 3.02, "film_atoms": 16, "film_atoms_near_the_least": 9, "near_means_within_angstrom": 0.35}}, "in_the_top_angstrom_of_a_cell_of_the_bare_face": "1 O and 1 La", "area_angstrom2": 93.6, "film_principal_strains": [-0.0083, -0.0185], "angle_as_laid_between_film_shortest_in_plane_bond_and_face_shortest_repeat_degrees": 15.3, "k_mesh": [4, 2, 1], "electron_barrier_with_HSE06_edges_eV": 1.77, "ceramic_HSE06_gap_on_its_mesh_eV": 5.29, "barrier_range_over_the_middle_atoms_eV": 0.27, "barrier_definition": "The bulk's HSE06 conduction edge, lined up on the electrostatic potential at the slab's middle atoms, less the slab's r²SCAN+rVV10 Fermi level. The range is the span of those atoms' line-ups. That span is between single sites of a thin, relaxed slab, and isn't the mean's error. In 173 test designs the innermost atoms alone moved the mean by at most about 0.25 eV.", "bulk_HSE06_and_r2SCAN_edges_seconds_on_16_CPUs": 53, "structure_relaxed_by_PET_MAD": {"cell_angstrom": [[0.0, 6.805, 0.0], [-13.75, 3.402, 0.0], [0.0, 0.0, 28.549]], "elements": ["O", "O", "O", "O", "O", "O", "O", "La", "La", "La", "La", "La", "La", "La", "O", "O", "O", "O", "O", "O", "O", "La", "La", "La", "La", "La", "La", "La", "O", "O", "O", "O", "O", "O", "O", "O", "O", "O", "O", "O", "O", "O", "La", "La", "La", "La", "La", "La", "La", "O", "O", "O", "O", "O", "O", "O", "La", "La", "La", "La", "La", "La", "La", "O", "O", "O", "O", "O", "O", "O", "Ni", "Ni", "Ni", "Ni", "Ni", "Ni", "Ni", "Ni", "Ni", "Ni", "Ni", "Ni", "Ni", "Ni", "Ni", "Ni", "Ni", "Ni", "Ni", "Ni", "Ni", "Ni", "Ni", "Ni", "Ni", "Ni", "Ni", "Ni", "Ni", "Ni", "Ni", "Ni", "Ni", "Ni", "Ni", "Ni", "Ni", "Ni", "Ni", "Ni", "Ni", "Ni", "Ni", "Ni", "Ni", "Ni", "Ni", "Ni", "Ni", "Ni", "Ni", "Ni", "Ni", "Ni", "Ni", "Ni", "Ni", "Ni", "Ni", "Ni", "Ni", "Ni", "Ni", "Ni"], "positions_angstrom": [[-9.816, 5.675, 5.5], [-11.78, 9.077, 5.5], [-5.888, 5.675, 5.5], [-7.852, 2.272, 5.5], [-13.745, 5.675, 5.5], [-1.959, 5.675, 5.5], [-3.923, 2.272, 5.5], [-7.84, 4.549, 6.103], [-9.804, 7.951, 6.103], [-3.911, 4.549, 6.103], [-5.876, 7.951, 6.103], [-11.768, 4.549, 6.103], [-13.733, 7.951, 6.103], [-1.947, 1.147, 6.103], [-9.841, 3.388, 7.606], [-11.805, 6.79, 7.606], [-5.912, 3.388, 7.606], [-7.876, 6.79, 7.606], [-0.019, 6.79, 7.606], [-1.983, 3.388, 7.606], [-3.948, 6.79, 7.606], [-9.818, 5.673, 9.084], [-11.782, 9.076, 9.084], [-5.889, 5.673, 9.084], [-7.853, 2.271, 9.084], [-13.746, 5.673, 9.084], [-1.96, 5.673, 9.084], [-3.925, 2.271, 9.084], [-7.857, 4.536, 9.743], [-9.822, 7.939, 9.743], [-3.929, 4.536, 9.743], [-5.893, 7.939, 9.743], [-11.786, 4.536, 9.743], [-0.0, 4.536, 9.743], [-1.964, 1.134, 9.743], [-9.805, 5.667, 11.54], [-11.785, 9.061, 11.542], [-5.89, 5.662, 11.54], [-7.868, 2.265, 11.541], [0.041, 2.271, 11.556], [-1.96, 5.713, 11.55], [-3.965, 2.27, 11.548], [-7.839, 4.527, 12.17], [-9.835, 7.927, 12.17], [-3.891, 4.544, 12.197], [-5.913, 7.913, 12.17], [-11.764, 4.509, 12.171], [-13.788, 7.946, 12.198], [-1.968, 1.204, 12.174], [-9.774, 3.442, 13.802], [-11.648, 6.793, 13.816], [-6.01, 3.393, 13.808], [-7.886, 6.847, 13.801], [0.132, 0.028, 13.812], [-1.976, 3.387, 13.499], [-4.032, 6.837, 13.806], [-9.785, 5.74, 15.179], [-11.818, 9.057, 15.345], [-5.845, 5.663, 15.344], [-7.876, 2.338, 15.175], [0.083, 2.203, 15.163], [-1.959, 5.734, 15.338], [-3.988, 2.214, 15.15], [-7.886, 4.6, 16.177], [-9.768, 8.003, 16.176], [-3.857, 4.44, 15.768], [-6.028, 7.973, 16.17], [-11.624, 4.564, 16.176], [-0.06, 4.432, 15.76], [-1.955, 1.317, 15.808], [-10.555, 14.006, 17.757], [-10.594, 10.67, 17.764], [-12.243, 8.948, 18.009], [-12.304, 12.331, 17.734], [-13.957, 10.563, 17.912], [-15.703, 8.986, 18.001], [-13.973, 14.164, 17.626], [-15.705, 12.207, 17.618], [-17.449, 10.562, 17.912], [-17.435, 14.163, 17.63], [-19.1, 12.331, 17.73], [-20.811, 10.672, 17.764], [-19.164, 15.753, 18.008], [-20.849, 14.005, 17.757], [-8.914, 8.924, 17.784], [-8.74, 12.326, 17.784], [-8.795, 7.22, 19.521], [-8.86, 10.622, 19.521], [-10.537, 8.928, 19.59], [-10.51, 12.356, 19.526], [-12.261, 10.683, 19.599], [-13.986, 8.888, 19.617], [-12.255, 13.976, 19.526], [-13.992, 12.38, 19.473], [-15.703, 10.692, 19.594], [-15.704, 13.967, 19.47], [-17.415, 12.379, 19.475], [-19.146, 10.683, 19.599], [-17.421, 15.694, 19.617], [-19.152, 13.976, 19.526], [-20.894, 12.356, 19.525], [-20.868, 15.731, 19.592], [-10.546, 14.035, 21.316], [-10.546, 10.633, 21.316], [-12.265, 8.932, 21.316], [-12.265, 12.334, 21.316], [-13.984, 10.633, 21.316], [-15.702, 8.932, 21.316], [-13.984, 14.035, 21.316], [-15.702, 12.334, 21.316], [-17.421, 10.633, 21.316], [-17.421, 14.035, 21.316], [-19.14, 12.334, 21.316], [-20.859, 10.633, 21.316], [-19.14, 15.736, 21.316], [-20.859, 14.035, 21.316], [-8.827, 8.932, 21.316], [-8.827, 12.334, 21.316], [-8.827, 7.23, 23.049], [-8.827, 10.633, 23.049], [-10.546, 8.932, 23.049], [-10.546, 12.334, 23.049], [-12.265, 10.633, 23.049], [-13.984, 8.932, 23.049], [-12.265, 14.035, 23.049], [-13.984, 12.334, 23.049], [-15.702, 10.633, 23.049], [-15.702, 14.035, 23.049], [-17.421, 12.334, 23.049], [-19.14, 10.633, 23.049], [-17.421, 15.736, 23.049], [-19.14, 14.035, 23.049], [-20.859, 12.334, 23.049], [-20.859, 15.736, 23.049]]}, "structure_relaxed_by_DFT": {"cell_angstrom": [[0.0, 6.805, 0.0], [-13.75, 3.402, 0.0], [0.0, 0.0, 28.549]], "elements": ["O", "O", "O", "O", "O", "O", "O", "La", "La", "La", "La", "La", "La", "La", "O", "O", "O", "O", "O", "O", "O", "La", "La", "La", "La", "La", "La", "La", "O", "O", "O", "O", "O", "O", "O", "O", "O", "O", "O", "O", "O", "O", "La", "La", "La", "La", "La", "La", "La", "O", "O", "O", "O", "O", "O", "O", "La", "La", "La", "La", "La", "La", "La", "O", "O", "O", "O", "O", "O", "O", "Ni", "Ni", "Ni", "Ni", "Ni", "Ni", "Ni", "Ni", "Ni", "Ni", "Ni", "Ni", "Ni", "Ni", "Ni", "Ni", "Ni", "Ni", "Ni", "Ni", "Ni", "Ni", "Ni", "Ni", "Ni", "Ni", "Ni", "Ni", "Ni", "Ni", "Ni", "Ni", "Ni", "Ni", "Ni", "Ni", "Ni", "Ni", "Ni", "Ni", "Ni", "Ni", "Ni", "Ni", "Ni", "Ni", "Ni", "Ni", "Ni", "Ni", "Ni", "Ni", "Ni", "Ni", "Ni", "Ni", "Ni", "Ni", "Ni", "Ni", "Ni", "Ni", "Ni", "Ni"], "positions_angstrom": [[-9.816, 5.675, 5.5], [-11.78, 9.077, 5.5], [-5.888, 5.675, 5.5], [-7.852, 2.272, 5.5], [-13.745, 5.675, 5.5], [-1.959, 5.675, 5.5], [-3.923, 2.272, 5.5], [-7.84, 4.549, 6.103], [-9.804, 7.951, 6.103], [-3.911, 4.549, 6.103], [-5.876, 7.951, 6.103], [-11.768, 4.549, 6.103], [-13.733, 7.951, 6.103], [-1.947, 1.147, 6.103], [-9.841, 3.388, 7.606], [-11.805, 6.79, 7.606], [-5.912, 3.388, 7.606], [-7.876, 6.79, 7.606], [-0.019, 6.79, 7.606], [-1.983, 3.388, 7.606], [-3.948, 6.79, 7.606], [-9.818, 5.673, 9.084], [-11.782, 9.076, 9.084], [-5.889, 5.673, 9.084], [-7.853, 2.271, 9.084], [-13.746, 5.673, 9.084], [-1.96, 5.673, 9.084], [-3.925, 2.271, 9.084], [-7.857, 4.536, 9.743], [-9.822, 7.939, 9.743], [-3.929, 4.536, 9.743], [-5.893, 7.939, 9.743], [-11.786, 4.536, 9.743], [0.0, 4.536, 9.743], [-1.964, 1.134, 9.743], [-9.802, 5.667, 11.528], [-11.782, 9.059, 11.53], [-5.893, 5.657, 11.529], [-7.872, 2.265, 11.528], [0.037, 2.272, 11.548], [-1.962, 5.717, 11.548], [-3.961, 2.272, 11.547], [-7.838, 4.529, 12.168], [-9.836, 7.931, 12.168], [-3.887, 4.548, 12.214], [-5.913, 7.913, 12.167], [-11.762, 4.51, 12.168], [-13.788, 7.95, 12.214], [-1.963, 1.202, 12.184], [-9.8, 3.421, 13.744], [-11.651, 6.77, 13.75], [-6.018, 3.37, 13.748], [-7.869, 6.824, 13.744], [0.13, 0.025, 13.736], [-1.964, 3.409, 13.459], [-4.049, 6.831, 13.734], [-9.79, 5.727, 15.135], [-11.808, 9.059, 15.281], [-5.86, 5.658, 15.28], [-7.877, 2.325, 15.136], [0.088, 2.199, 15.101], [-1.959, 5.721, 15.278], [-4.003, 2.202, 15.098], [-7.879, 4.594, 16.056], [-9.789, 7.995, 16.055], [-3.868, 4.438, 15.629], [-6.038, 7.956, 16.071], [-11.628, 4.552, 16.072], [-0.051, 4.436, 15.628], [-1.959, 1.303, 15.676], [-10.577, 14.018, 17.724], [-10.59, 10.657, 17.732], [-12.264, 8.933, 18.003], [-12.316, 12.341, 17.708], [-13.973, 10.57, 17.915], [-15.706, 8.971, 17.992], [-13.985, 14.157, 17.572], [-15.707, 12.21, 17.57], [-17.44, 10.57, 17.914], [-17.429, 14.158, 17.573], [-19.097, 12.341, 17.707], [-20.823, 10.658, 17.73], [-19.149, 15.739, 18.003], [-20.836, 14.018, 17.724], [-8.9, 8.922, 17.777], [-8.762, 12.324, 17.776], [-8.801, 7.213, 19.499], [-8.861, 10.616, 19.5], [-10.545, 8.931, 19.556], [-10.518, 12.353, 19.501], [-12.262, 10.673, 19.558], [-13.991, 8.892, 19.586], [-12.259, 13.977, 19.511], [-13.997, 12.373, 19.458], [-15.707, 10.682, 19.566], [-15.706, 13.97, 19.455], [-17.416, 12.373, 19.458], [-19.151, 10.673, 19.558], [-17.421, 15.697, 19.586], [-19.153, 13.977, 19.511], [-20.895, 12.353, 19.501], [-20.867, 15.736, 19.556], [-10.55, 14.032, 21.305], [-10.55, 10.63, 21.305], [-12.268, 8.929, 21.305], [-12.268, 12.331, 21.305], [-13.987, 10.63, 21.305], [-15.706, 8.929, 21.305], [-13.987, 14.032, 21.305], [-15.706, 12.331, 21.305], [-17.425, 10.63, 21.305], [-17.425, 14.032, 21.305], [-19.144, 12.331, 21.305], [-20.862, 10.63, 21.305], [-19.144, 15.733, 21.305], [-20.862, 14.032, 21.305], [-8.831, 8.929, 21.305], [-8.831, 12.331, 21.305], [-8.831, 7.228, 23.038], [-8.831, 10.63, 23.038], [-10.55, 8.929, 23.038], [-10.55, 12.331, 23.038], [-12.268, 10.63, 23.038], [-13.987, 8.929, 23.038], [-12.268, 14.032, 23.038], [-13.987, 12.331, 23.038], [-15.706, 10.63, 23.038], [-15.706, 14.032, 23.038], [-17.425, 12.331, 23.038], [-19.144, 10.63, 23.038], [-17.425, 15.733, 23.038], [-19.144, 14.032, 23.038], [-20.862, 12.331, 23.038], [-20.862, 15.733, 23.038]]}, "notes_on_the_results": {"warnings": ["The ceramic's top, from which the height is taken, is at its highest O, and 0.29 Å above the bare face's. Of the atoms in its outer 1 Å, 4 of 7 O have risen by 0.28 to 0.30 Å, 3 of 7 La have risen by 0.11 to 0.12 Å and 2 of 7 O have sunk by 0.14 Å. The rest have kept their heights within 0.1 Å."]}, "run_times": ["search of a film's placings with PET-MAD (134 atoms): 120 s on 16 vCPUs (AMD EPYC).", "r²SCAN+rVV10 relaxation of a slab (134 atoms): 842 s on 60 vCPUs (AMD EPYC).", "r²SCAN+rVV10 relaxation of a slab, 4 runs (64 to 70 atoms): 60 to 1,503 s each on 16 vCPUs (AMD EPYC).", "r²SCAN+rVV10 levels of a slab (134 atoms): 169 s on 60 vCPUs (Intel Xeon)."]}